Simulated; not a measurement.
{"formula": "Mg2Pt5ZnSi2", "space_group": "P4/mbm", "property": "Bader charges", "method": {"name": "r²SCAN, with Bader's analysis of the density", "program": "our DFT code", "known_error": "In our tests on over 100 crystals, our DFT code's and VASP's mean charges of an element differed by 0.01 e in the median, and by about 0.3 e at most, in perchlorates, where our DFT code's match a calculation with all the electrons."}, "notes": ["Sites are numbered by element in the order of the structure's list, and are given only where an element's atoms differ by 0.05 e or more.", "A Bader charge is not an oxidation state: in a salt it's usually smaller, and in an alloy it also counts how the atoms share the space.", "Our own script averages the atoms' charges, and gives any maximum of the density on a bond between two like atoms of a non-metal or metalloid to those atoms.", "Electrons between the atoms, as in an electride, count as an atom's unless the density has a maximum there.", "The values leave out spin–orbit coupling."], "values": {"mean_charges_e": {"Mg": 1.67, "Pt": -1.2, "Zn": 0.59, "Si": 1.04}, "charges_of_unlike_sites_e": {"Pt1": -1.44, "Pt2": -1.14}, "mean_basin_volumes_Å3": {"Mg": 5.6, "Pt": 22.2, "Zn": 11.4, "Si": 10.2}}, "structure": {"cell": {"a": 9.295, "c": 3.562}, "sites": [["Mg", "4g", 0.1705, 0.6705, 0], ["Pt", "2c", 0, 0.5, 0.5], ["Pt", "8j", 0.0744, 0.2028, 0.5], ["Zn", "2a", 0, 0, 0], ["Si", "4g", 0.3697, 0.8697, 0]], "relaxed_in": "r²SCAN", "starting_structure": "a calculated one from the Alexandria database"}, "ground_state": {"method": "r²SCAN", "program": "our DFT code", "energy_above_hull_meV_per_atom": 99, "magnetic_order": "none"}, "run_times": {"this_property": ["Our DFT code, r²SCAN single point with Bader charges (20 atoms, 288 k-points): 34 s on 16 vCPUs (Intel Xeon)."]}}